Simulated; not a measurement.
{"formula": "Mg2RhO2(BO3)", "space_group": "Pbam", "property": "band gap under pressure", "method": {"name": "r²SCAN, from cells of slightly less and more volume with the shape and atoms relaxed, at 0 K", "program": "dft", "known_error": "In our tests of r²SCAN on nine mostly stiff crystals without moments, the gap's dE/d ln V was on average 1.0 eV from the measured one and its dE/dP 7 meV per GPa, though a soft crystal's error per GPa can be many times that."}, "notes": ["The remaining notes are on the crystal's structure and ground state.", "In our tests on compounds of Rh, Ir, Pd, Pt or Au with oxygen or a halogen, the gap in r²SCAN was typically 30 to 50% narrower than HSE06's, which may itself be too wide."], "structure": {"cell": {"a": 9.201, "b": 12.188, "c": 3.093}, "sites": [["Mg", "2a", 0, 0, 0], ["Mg", "2d", 0, 0.5, 0.5], ["Mg", "4g", 0.0026, 0.2818, 0], ["Rh", "4h", 0.2437, 0.1114, 0.5], ["B", "4h", 0.229, 0.8595, 0.5], ["O", "4g", 0.1072, 0.1421, 0], ["O", "4g", 0.1137, 0.577, 0], ["O", "4h", 0.123, 0.358, 0.5], ["O", "4h", 0.1481, 0.9563, 0.5], ["O", "4h", 0.1498, 0.7625, 0.5]], "relaxed_in": "r²SCAN", "starting_structure": "a guess, made by putting other elements into another crystal's structure, and relaxing or resizing it with learned potentials"}, "values": {"gap_slope_with_pressure_meV_per_GPa": 15.8, "gap_slope_with_log_volume_eV": -2.75, "least_direct_gap_slope_with_log_volume_eV": -1.94, "hydrostatic_bulk_modulus_GPa": 174}, "ground_state": {"method": "r²SCAN", "program": "dft", "energy_above_hull_meV_per_atom": 0, "band_gap_eV": 1.93, "magnetic_order": "none"}, "notes_on_the_results": {"notes": ["With 2% less and more volume (steps of 0.02 in ln V), and the shape and atoms relaxed, the pressure changes by +3.63 and −3.33 GPa, which is a bulk modulus of 174 GPa. Each 1% of volume changes a by 0.31%, b by 0.27% and c by 0.42%.", "The r²SCAN gap changes by +54 meV when squeezed and by −56 meV when stretched, so dE/d ln V is −2.75 eV and dE/dP is 15.8 meV per GPa.", "The least direct gap changes by +39 meV when squeezed and by −38 meV when stretched, so its dE/d ln V is −1.94 eV and its dE/dP is 11.2 meV per GPa."]}, "run_times": {"this_property": ["r²SCAN relaxation in a fixed cell, 6 runs (36 atoms, 108 k-points): from 9 s (1 step) to 52 s (5 steps) on 16 vCPUs, summing to 2.0 min.", "r²SCAN single point with band energies, 3 runs (36 atoms): from 6 s (32 k-points, bands at 33 k-points) to 22 s (24 k-points, bands at 34 k-points) on 16 vCPUs, summing to 49 s.", "Together these used 46 vCPU-minutes."]}}